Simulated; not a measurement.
{"formula": "CoTiS2", "space_group": "Pnma", "property": "orbital make-up of the electronic states", "method": {"name": "r²SCAN, with Löwdin's projections of the states", "program": "our DFT code", "known_error": "In our tests on 61 crystals, our DFT code and VASP agreed within 0.05 eV on a centre and 1 point on a share nine times in ten, but another choice of orbitals often changes a share by 10 to 60% of itself, and typically moves a centre by 0.1 eV, or by 0.3 for an early metal's d and 0.7 for a metal's p."}, "notes": ["Our DFT code projects the states on free atoms' orbitals, made orthogonal by Löwdin's method, and our own script averages over energy, so counts and shares are approximate.", "A shell's centre is the mean energy of the middle 80% of its filled states, over all its element's atoms, and its marks are the means around their 10% and 90% points. Its count includes its share of the bonds, so a formally empty shell has one too.", "Energies are from the Fermi level, and states are counted down to −12 eV, or −17 for Ti 3d and S 3p. A shell may have gaps between its marks, so its centre is a mean and needn't be a level. Weight in a distant band can pull a mark far out, and the centre too.", "Densities of states are of both spins, and are converged to about 5%, except beside narrow peaks and in dips. Those at the Fermi level are averaged over about 0.1 eV, so beside a steep edge they take in its tail.", "The rest of the states lies in shells that aren't named, such as most elements' outer s, or in no orbital, as between the atoms. Most metals' empty p shells aren't projected on, so their neighbours' counts and shares take in part of that weight.", "The remaining notes are on the crystal's structure and ground state.", "Without a U, r²SCAN can turn an insulating sulfide or selenide with moments into a metal, as r²SCAN did GaV₄S₈ in our tests, though most such metals had no gap in HSE06 either.", "r²SCAN can give a metal moments that are too large, or that the real one lacks, and can choose the wrong order.", "r²SCAN puts the magnetic metals Cr, Fe and Co too low in energy beside many of their compounds, so this crystal's energy above the hull may be too high."], "caution": "The crystal's structure or ground state is in some doubt; see the notes after the results.", "values": {"filled_shells": {"Co 3d": {"electrons_per_atom": 7.8, "centre_eV": -2.12, "lower_mark_eV": -4.8, "upper_mark_eV": -0.6}, "Ti 3d": {"electrons_per_atom": 2.8, "centre_eV": -2.6, "lower_mark_eV": -7.3, "upper_mark_eV": -0.5}, "S 3p": {"electrons_per_atom": 4.6, "centre_eV": -4.47, "lower_mark_eV": -6.5, "upper_mark_eV": -1.7}}, "states_at_the_fermi_level_per_eV_per_atom": 0.22, "mean_states_per_eV_per_atom_in_ranges_from_the_fermi_level": {"−1.5 to 0 eV": 0.85, "−0.3 to 0 eV": 0.52, "0 to 0.3 eV": 0.2, "0 to 1.5 eV": 0.56}, "shares_at_the_fermi_level_percent": {"Co 3d": 53, "Ti 3d": 23, "S 3p": 17, "the rest": 8}, "states_at_the_fermi_level_per_eV_per_atom_of_its_element": {"Co 3d": 0.46, "Ti 3d": 0.2, "S 3p": 0.072}}, "structure": {"cell": {"a": 5.669, "b": 3.372, "c": 12.822}, "sites": [["Co", "4c", 0.1251, 0.25, 0.1405], ["Ti", "4c", 0.2092, 0.25, 0.9365], ["S", "4c", 0.174, 0.25, 0.5723], ["S", "4c", 0.2671, 0.25, 0.3051]], "relaxed_in": "r²SCAN", "starting_structure": "a calculated one from the Alexandria database"}, "ground_state": {"method": "r²SCAN", "program": "our DFT code", "energy_above_hull_meV_per_atom": 131, "magnetic_order": "antiferromagnetic"}, "notes_on_the_results": {"notes": ["Within 1.5 eV of the Fermi level the density of states, per eV and atom and averaged over about 0.1 eV, is highest (1.21) at −1.30 eV. It stays above half of that from −2.43 to −0.18 eV, which reaches beyond those 1.5 eV. Within 1.5 eV of the Fermi level it is lowest (0.19) at +0.10 eV.", "The remaining notes are on the crystal's structure and ground state.", "In its magnetic order, a distortion strains the crystal by up to 0.2% and shifts atoms by up to 0.01 Å, which is averaged out in the structure that is given."]}, "run_times": {"this_property": ["Our DFT code, r²SCAN single point with density of states (32 atoms, 132 k-points, 665-point k-mesh for the density of states, spin-polarised): 3.1 min on 16 vCPUs (AMD EPYC)."]}}